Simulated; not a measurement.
{"material": "amorphous Ge₃₇Te₃₆Se₂₇", "family": "selector and phase-change alloys", "design": {"base": "Se", "second": "Te", "second_percent": 36, "third": "Ge", "third_percent": 37, "fourth": null, "fourth_percent": 0}, "nominal_atomic_percent": {"Ge": 37.0, "Se": 27.0, "Te": 36.0}, "method": "One cell of this glass, which learned potentials quenched from the melt and DFT then relaxed. One cell's values scatter about the glass's. The melts were cooled under a load, which was chosen to bring six trial glasses near their measured densities. So fast a quench leaves more disorder than a real glass has, and the composition may really crystallise or unmix. VASP then calculated the cells in r²SCAN+rVV10 at one k-point, without spin. A cell counts as relaxed if no force is over 0.15 eV/Å. A learned potential proposes how the ions follow a strain or a field, and directions in which it slides are pinned. That can leave one cell's modulus a fifth too high. The moduli are Voigt's averages, an upper bound. Neighbours are counted within 0.4 Å of the sum of their covalent radii but not across four-membered rings, and their means are over the atoms. The mean bond length averages each kind of bond's median. The formation energy is from the elements' crystals and molecules, whose runs had their own cutoff and k-meshes, with no correction. The electrons' responses are plain r²SCAN's. The spectrum is of independent electrons on a finer mesh, with the empty bands raised by HSE06's shift. Tauc's line is fitted where α is 100,000 to 400,000 per cm. The index is at 1550 nm, from that spectrum alone. The index leaves out the defects' absorption, below the Tauc gap or under 0.25 eV in r²SCAN. A nearly gapless cell's index can be a fifth from the others'.", "check_against_measurements": {"summary": "Against measurements on chalcogenide films and glasses, this method's mean error, and its root-mean-square error in a change, were: density 3% low and 4% (32 cases, and 1 with no value); Young's modulus 14% low and 20% (32 cases); index 7% high and 11% (18 cases); dielectric constant κ 4% high and 24% (8 cases, and 2 with no value); Tauc gap 22% low and 29% (27 cases). Over amorphous materials of all sorts, they were 1% high and 2% for 50 bond lengths, and 1% high and 13% for 53 coordination numbers. Between like materials the Tauc gap did no better than predicting no change. There were too few cases to judge dielectric constant κ. No formation energy or thermal conductivity was compared.", "properties": {"density": {"bar": "met", "least_change_taken_as_resolved": "10%"}, "Young's modulus": {"bar": "missed, with an error in a change of 20%, against a bar of 13% and 44% for predicting no change", "least_change_taken_as_resolved": "22%"}, "refractive index": {"bar": "missed, with an error in a change of 11%, against a bar of 3.5% and 22% for predicting no change", "least_change_taken_as_resolved": "13%"}, "mean bond length": {"bar": "missed, with an error in a change of 2.7% among films, against a bar of 2% and 22% for predicting no change", "least_change_taken_as_resolved": "4%"}, "mean coordination number": {"bar": "missed, with an error in a change of 13% (15% among films), against a bar of 10% and 69% for predicting no change", "least_change_taken_as_resolved": "17%"}}, "failed": {"Tauc gap, between like materials": "an error in a change of 29%, against a bar of 9% and 24% for predicting no change"}}, "atoms_in_the_cell": {"Ge": 37, "Se": 27, "Te": 36}, "density_g_per_cm3": 4.921, "youngs_modulus_gpa": 19.905, "mean_coordination": 2.74, "mean_bond_length_angstrom": 2.531, "formation_energy_ev_per_atom": -0.051, "bulk_modulus_gpa": 14.206, "shear_modulus_gpa": 7.858, "failures": [], "structure_from_the_learned_potential": {"cubic_cell_side_angstrom": 14.573, "positions_angstrom": {"Ge": [[2.282, 11.311, 3.395], [1.782, 0.038, 5.832], [0.46, 11.282, 6.04], [13.464, 13.1, 8.095], [10.075, 12.163, 1.281], [3.712, 9.949, 0.024], [13.29, 2.6, 13.095], [7.972, 2.554, 10.034], [11.797, 0.599, 0.714], [3.183, 11.753, 11.284], [1.949, 6.085, 7.262], [7.94, 12.921, 8.38], [6.226, 2.256, 1.91], [13.802, 6.302, 13.803], [4.858, 7.944, 13.545], [9.711, 11.15, 11.359], [11.333, 0.288, 10.866], [8.707, 6.986, 4.612], [4.132, 6.779, 6.361], [0.97, 0.264, 3.515], [8.399, 5.531, 13.375], [5.354, 0.382, 10.066], [11.217, 11.321, 8.093], [9.126, 4.392, 2.146], [1.34, 6.926, 0.399], [3.758, 3.534, 5.482], [3.033, 14.565, 0.405], [10.791, 4.349, 5.222], [11.902, 7.555, 11.636], [9.948, 10.332, 4.406], [5.183, 14.48, 3.979], [4.988, 3.674, 11.458], [3.742, 8.188, 9.953], [0.569, 2.801, 1.443], [3.709, 4.883, 3.276], [2.03, 1.231, 11.614], [8.967, 12.579, 4.85]], "Se": [[5.272, 4.714, 6.862], [13.586, 5.831, 11.491], [4.765, 4.081, 1.295], [11.694, 12.921, 14.31], [3.018, 2.097, 13.56], [8.147, 2.818, 0.648], [7.991, 9.074, 3.832], [4.421, 11.829, 13.312], [7.44, 5.276, 3.57], [6.648, 1.917, 4.192], [10.521, 2.915, 3.374], [13.418, 12.886, 5.564], [2.747, 1.459, 2.475], [1.57, 3.94, 6.321], [13.737, 1.728, 3.323], [11.041, 6.552, 4.344], [6.853, 4.624, 10.048], [0.507, 11.193, 8.349], [2.745, 12.321, 5.65], [2.117, 9.632, 10.97], [13.024, 4.282, 0.272], [14.159, 0.771, 14.319], [3.938, 1.14, 6.055], [0.695, 12.761, 2.326], [3.562, 1.997, 9.835], [5.673, 8.325, 11.325], [12.376, 8.206, 13.912]], "Te": [[8.835, 4.2, 6.955], [4.648, 10.85, 2.322], [1.184, 5.555, 2.712], [6.859, 1.145, 8.086], [1.127, 13.334, 11.539], [3.127, 6.024, 13.35], [4.794, 12.466, 9.355], [6.951, 7.359, 0.344], [9.45, 6.926, 11.206], [11.527, 10.368, 2.401], [12.344, 11.309, 11.606], [10.507, 2.419, 9.386], [0.847, 9.315, 4.394], [8.635, 9.554, 13.19], [7.776, 11.62, 0.228], [1.152, 9.546, 0.353], [8.907, 13.618, 11.062], [9.488, 14.147, 2.857], [6.68, 1.532, 12.166], [12.885, 3.42, 6.342], [4.537, 7.311, 3.869], [10.183, 6.258, 0.747], [11.408, 9.391, 6.272], [12.893, 9.248, 9.881], [8.263, 6.842, 7.153], [2.494, 5.891, 9.816], [10.782, 1.957, 12.978], [10.136, 13.693, 6.888], [0.608, 0.656, 7.981], [8.958, 10.201, 9.059], [5.711, 14.514, 0.901], [0.004, 2.699, 10.824], [4.766, 8.947, 7.661], [14.304, 7.37, 6.866], [12.778, 5.434, 8.193], [6.484, 12.426, 5.523]]}}, "structure_relaxed_by_dft": {"cubic_cell_side_angstrom": 14.7, "positions_angstrom": {"Ge": [[2.16, 11.558, 3.46], [1.749, 0.174, 5.881], [0.262, 11.57, 6.114], [13.429, 13.49, 8.219], [10.03, 12.282, 1.285], [3.743, 10.033, 0.038], [13.465, 2.542, 13.253], [8.076, 2.593, 10.072], [11.853, 0.609, 0.704], [3.197, 11.85, 11.351], [2.009, 6.241, 7.275], [8.013, 12.947, 8.585], [6.282, 2.246, 1.923], [13.98, 6.272, 13.933], [4.991, 8.047, 13.688], [9.87, 11.219, 11.511], [11.416, 0.273, 11.062], [8.748, 6.997, 4.683], [4.196, 6.897, 6.371], [0.975, 0.4, 3.554], [8.518, 5.468, 13.441], [5.463, 0.341, 10.18], [11.35, 11.435, 8.179], [9.18, 4.383, 2.204], [1.413, 6.909, 0.342], [3.777, 3.598, 5.526], [3.094, 14.559, 0.485], [10.913, 4.36, 5.246], [12.067, 7.567, 11.769], [9.964, 10.437, 4.457], [5.142, 14.609, 3.985], [5.076, 3.701, 11.521], [3.892, 8.292, 9.997], [0.703, 2.896, 1.365], [3.765, 4.845, 3.274], [2.107, 1.138, 11.754], [8.954, 12.674, 4.905]], "Se": [[5.333, 4.813, 6.84], [13.741, 5.803, 11.626], [4.827, 4.073, 1.28], [11.512, 13.113, 14.33], [3.245, 1.876, 13.656], [8.242, 2.787, 0.699], [7.969, 9.143, 4.094], [4.422, 11.922, 13.391], [7.462, 5.322, 3.561], [6.613, 1.928, 4.215], [10.653, 2.936, 3.383], [13.407, 13.248, 5.661], [2.807, 1.464, 2.483], [1.573, 4.122, 6.252], [13.988, 1.998, 3.294], [11.091, 6.563, 4.349], [6.882, 4.642, 10.08], [0.306, 11.494, 8.424], [2.609, 12.526, 5.721], [2.198, 9.733, 10.9], [13.2, 4.249, 0.32], [14.267, 0.688, 14.474], [3.948, 1.235, 6.116], [0.525, 13.007, 2.464], [3.631, 1.9, 9.95], [5.777, 8.395, 11.432], [12.577, 8.202, 14.039]], "Te": [[8.898, 4.119, 6.898], [4.52, 11.072, 2.364], [1.239, 5.54, 2.667], [6.967, 1.07, 8.201], [1.117, 13.42, 11.596], [3.268, 6.088, 13.461], [4.88, 12.563, 9.467], [7.14, 7.328, 0.27], [9.622, 6.943, 11.351], [11.438, 10.412, 2.347], [12.517, 11.325, 11.722], [10.616, 2.332, 9.476], [0.675, 9.602, 4.449], [8.732, 9.634, 13.318], [7.747, 11.684, 0.195], [1.183, 9.519, 0.298], [8.983, 13.693, 11.178], [9.587, 14.241, 2.947], [6.796, 1.59, 12.231], [12.978, 3.401, 6.461], [4.54, 7.327, 3.842], [10.214, 6.231, 0.755], [11.575, 9.583, 6.254], [13.035, 9.262, 10.007], [8.444, 6.773, 7.237], [2.621, 6.019, 9.831], [10.916, 2.069, 13.102], [10.122, 13.722, 7.01], [0.641, 0.797, 8.085], [9.094, 10.29, 9.17], [5.802, 14.595, 0.947], [0.169, 2.772, 11.047], [4.951, 9.008, 7.696], [14.396, 7.395, 6.938], [12.96, 5.424, 8.293], [6.457, 12.567, 5.533]]}}, "run_times": ["melt and quench on a learned NEP in LAMMPS, and an anneal on PET-MAD-S 1.6, 6 runs (100 atoms): 1,019 to 1,429 s each on 4 vCPUs (AMD EPYC).", "r²SCAN+rVV10 relaxation in VASP, 6 runs (100 atoms): 693 to 1,814 s each on 16 vCPUs (AMD EPYC, Intel Xeon).", "r²SCAN response to a field in VASP, 4 runs (100 atoms): 1,320 to 3,000 s each on 16 vCPUs (AMD EPYC, Intel Xeon).", "r²SCAN+rVV10 force constants in VASP, 4 runs (100 atoms): 506 to 718 s each on 16 vCPUs (AMD EPYC, Intel Xeon).", "r²SCAN+rVV10 elastic constants in VASP, 6 runs (100 atoms): 818 to 1,379 s each on 16 vCPUs (AMD EPYC, Intel Xeon).", "HSE06 levels in VASP, 4 runs (100 atoms): 234 to 315 s each on 16 vCPUs (AMD EPYC, Intel Xeon).", "r²SCAN optical spectrum in VASP, 4 runs (100 atoms): 400 to 673 s each on 16 vCPUs (AMD EPYC, Intel Xeon)."]}